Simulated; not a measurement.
{"formula": "HfO2", "space_group": "Pca2_1", "property": "point defect", "of": {"defect": "Ti on Hf's site"}, "method": {"name": "HSE06 supercell at one k-point, with the atoms relaxed from where r²SCAN left them after a search in PBEsol, and corrected for its size, with r²SCAN's changes of energy in a larger supercell of 192 atoms", "program": "VASP 6.6.1, with our DFT code for the band gap and the permittivities, and pydefect 0.10.1 for the correction", "known_error": "This sort of defect wasn't checked systematically, but donors' levels deeper than 0.1 eV were 0.3 eV from measured ones on average, and anion vacancies' 0.5 eV; those tests had no larger supercell and no relaxation in the hybrid. This method failed a later check on 3d metals on a host atom's site, though it would have passed without the cases in Ge. It missed 10 of 29 measured levels, and we allowed at most a fifth. With each missed one put at a band edge, it was off by 22% of the gap on average, and a guess of mid-gap by 22%. That leaves out 16 more, which it hadn't settled or hadn't been run for. Of the 14 in hosts other than Ge it missed 1, and was off by 9%, against that guess's 22%."}, "notes": ["Charges from +2 to −2 were calculated, in a supercell of 96 atoms whose images lie 10.5 Å apart. There, at one mean-value k-point, away from Γ, VASP relaxed 44 defect structures with PBEsol, and then, with r²SCAN, the best at each charge that the defect held. A relaxation stops, often at its first step in the second functional, once it is predicted to gain under 4 meV more in the first or 8 meV in the second, and that gain is counted. One that runs out of steps may have up to 50 meV left. The size correction (after Kumagai and Oba) uses a static permittivity of 19 to 24 by axis.", "VASP then relaxed the perfect cell and five of the defect's structures in HSE06, on the same lattice. The perfect cell's atoms moved by up to 0.01 Å, which gained 0.02 eV, and the defect's structures were given the same moves beforehand. The valence-band top is the perfect cell's highest level, moved by r²SCAN's step from its k-point to the true top, and the gap of 6.1 eV is HSE06's by our DFT code. These values leave out spin–orbit coupling, which narrows the ground state's gap by 0.05 eV.", "Where Ti has a partly filled d or f shell, its levels are less sure, since its starting structures and spins are r²SCAN's, and a hybrid too can misplace such a shell.", "The remaining notes are on the crystal's structure and ground state.", "The gap in r²SCAN is typically 20 to 30% too narrow, by our tests."], "caution": "Some of these results are doubtful; see the notes after them.", "values": {"host_band_gap_eV": 6.08, "stable_charges": [2, 0, -1, -2], "transition_levels": [{"charges": "+2/0", "above_valence_band_eV": 0.89, "below_conduction_band_eV": 5.19}, {"charges": "0/-1", "above_valence_band_eV": 3.58, "below_conduction_band_eV": 2.51}, {"charges": "-1/-2", "above_valence_band_eV": 5.05, "below_conduction_band_eV": 1.03}], "capture_of_a_carrier": {"charge_before": -1, "captures": "hole", "zero_phonon_line_eV": 3.58, "relaxation_energy_eV": 1.05, "mean_phonon_energy_meV": 70, "huang_rhys_factor": 15.1, "classical_barrier_to_nonradiative_capture_eV": 1.52, "emission_peak_if_radiative_eV": 2.53, "emission_width_at_300_K_eV": 0.68}}, "structure": {"cell": {"a": 5.247, "b": 5.031, "c": 5.06}, "sites": [["Hf", "4a", 0.0325, 0.233, 0], ["O", "4a", 0.133, 0.43, 0.3602], ["O", "4a", 0.2321, 0.9611, 0.7499]], "relaxed_in": "r²SCAN", "starting_structure": "a calculated one from the Materials Project"}, "ground_state": {"method": "r²SCAN", "program": "our DFT code", "energy_above_hull_meV_per_atom": 20, "magnetic_order": "none"}, "notes_on_the_results": {"notes": ["With r²SCAN, VASP also relaxed the states that are stable or nearly so in a larger supercell, of 192 atoms whose images lie 14.3 Å apart, and corrected them likewise. That changed their energies by +0.03 eV at +2, +0.02 eV at +1, 0.00 eV at 0, +0.02 eV at −1 and +0.06 eV at −2. HSE06 wasn't run in that cell, and its energies at those charges are given the same changes.", "As the Fermi level rises through the gap, the defect's charge goes from +2 to 0, then −1, then −2. (+2/0) lies 0.89 eV above the valence-band top and 5.19 eV below the conduction-band bottom. It takes more than one electron at once (negative U), and there the charge +1 lies 0.43 eV higher. (0/−1) lies 3.58 eV above the valence-band top and 2.51 eV below the conduction-band bottom. (−1/−2) lies 5.05 eV above the valence-band top and 1.03 eV below the conduction-band bottom.", "Counting from the valence-band top, the study from r²SCAN's energies, in the same gap, has (+2/0) at 0.74 eV; (0/−1) at 3.94 eV; (−1/−2) at 4.97 eV.", "At a charge of 0, it has 7 O at 1.87 to 2.41 Å, where Hf had 7 O at 2.03 to 2.25 Å. At a charge of −1, with one unpaired electron and 96% of the atoms' spin on one Ti, it has 7 O at 2.03 to 2.42 Å, where Hf had 7 O at 2.03 to 2.25 Å. At a charge of −2, with two unpaired electrons and 94% of the atoms' spin on one Ti, it has 7 O at 2.16 to 2.43 Å, where Hf had 7 O at 2.03 to 2.25 Å. At a charge of +2, it has 7 O at 1.86 to 2.29 Å, where Hf had 7 O at 2.03 to 2.25 Å, and lies 0.4 Å off the site, and one O atom has moved 1.0 Å off its site.", "The defect's own relaxation in HSE06 gained 0.04 eV at +2, 0.02 eV at +1, 0.01 eV at 0, 0.01 eV at −1 and 0.03 eV at −2.", "At a charge of −1 the defect can capture a hole from the valence-band top, which frees 3.58 eV. The atoms then move, by 1.7 amu^½ Å in mass-weighted distance, and give 1.05 eV to phonons, so the emission peaks at 2.53 eV. Of that relaxation, 0.32 eV is the correction for the cell's size, mostly for the ions' polarisation beyond it. The motion and its forces are only those within the cell. By the forces that set off that motion, the phonons' mean energy is 70 meV, and so the Huang–Rhys factor is 15. That makes the band 0.64 eV wide at half its height in the cold, and 0.68 eV at 300 K. The two states' parabolas cross 1.5 eV up, which is the classical barrier to capture without light. Any error in HSE06's gap passes into these energies. Stiff modes rule the phonons' mean energy, so the Huang–Rhys factor is a lower bound. In our one test, HSE06 put the emission of C in GaN 0.6 eV too low.", "Each charge's spin was chosen in PBEsol, at a k-point that splits degenerate levels, so a higher one may be the true one. An electron that might trap itself beside it wasn't sought. This Ti has no valence electron left to give once the defect's charge is 0, so at +2 the further holes are on the host's atoms, some of which may have formed a new bond. Only the nearest neighbours are listed, so longer bonds may be left out.", "In the study in r²SCAN, but for the move of the valence-band top to HSE06's, the last hole at a charge of +2 is bound hardly more deeply, if at all, than one that traps itself in the perfect crystal, which gains 0.56 eV with its self-interaction avoided. So it may belong or pass to the host, and that charge may not be stable. HSE06 often makes so wide a gap too narrow, by a few tenths of an eV or, in the widest, by over 2 eV, so levels may lie further from one edge or both than is given, and one just inside the true gap may be missed.", "The remaining notes are on the crystal's structure and ground state.", "The crystal lies 20 meV per atom above another structure of this formula, a measured one (COD 1528988) in space group P2_1/c."]}, "run_times": {"this_property": ["Our DFT code, r²SCAN single point (12 atoms, 96 k-points): 13 s on 4 vCPUs (AMD EPYC).", "Our DFT code, HSE06 single point with band energies (12 atoms, 36 k-points, bands at 10 k-points): 60 s on 16 vCPUs (AMD EPYC).", "Our DFT code, r²SCAN single point with band energies (12 atoms, 128 k-points, bands at 4 k-points): 17 s on 4 vCPUs (AMD EPYC).", "Our DFT code, r²SCAN DFPT Γ-point phonons, permittivity and Born charges with their ground state (12 atoms, 96 k-points, further k-points of its own for the field's response): 32 s on 16 vCPUs (AMD EPYC).", "pydefect, finite-size charge corrections, 61 runs: 2 to 5 s each on 4 vCPUs, summing to 3.0 min.", "Its runs, timed or not, include those on the perfect crystal, and the semilocal search for the defect's structures."]}}